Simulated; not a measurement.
{"formula": "Sr2Pd4Sn3Si", "space_group": "P-4m2", "property": "Mössbauer parameters", "of": {"nucleus": "119Sn"}, "method": {"name": "r²SCAN", "program": "dft", "known_error": "In our tests its isomer shifts missed 27 measured ones by 0.12 mm/s on average, and its splittings were typically a quarter off, and too large for tin(II)."}, "notes": ["The parameters are for atoms at rest. Velocities are for the γ ray of 23.87 keV. The splitting has the sign of eQVzz, for the excited level's tabulated quadrupole moment Q of −132 mb (Stone, IAEA, INDC(NDS)-0833, 2021). A site's number counts its element's sites in the structure's order.", "The isomer shift is against CaSnO₃ or SnO₂, from the density at the nucleus by a straight line that is fitted to the measured shifts of 27 sites. How well it ranks similar crystals hasn't been tested.", "Spin–orbit coupling is left out, which can move the gradients at and beside Sn. In our tests it moved some heavy elements' by next to nothing, and Bi's in Bi₂Se₃ by over half."], "values": {"sites": {"Sn1": {"isomer_shift_mm_per_s": 1.82, "quadrupole_splitting_mm_per_s": 1.21, "Vzz_1e21_V_per_m2": -14.6, "asymmetry": 0, "Vzz_axis": "along c"}, "Sn2": {"isomer_shift_mm_per_s": 1.85, "quadrupole_splitting_mm_per_s": -0.11, "Vzz_1e21_V_per_m2": 1.27, "asymmetry": 0.33, "Vzz_axis": "along c (towards a neighbouring Pd)"}}, "mean_isomer_shift_mm_per_s": 1.84}, "structure": {"cell": {"a": 4.56, "c": 10.67}, "sites": [["Sr", "2g", 0, 0.5, 0.2544], ["Pd", "1a", 0, 0, 0], ["Pd", "1b", 0.5, 0.5, 0], ["Pd", "2g", 0, 0.5, 0.6179], ["Sn", "1c", 0.5, 0.5, 0.5], ["Sn", "2g", 0, 0.5, 0.872], ["Si", "1d", 0, 0, 0.5]], "relaxed_in": "r²SCAN", "starting_structure": "a calculated one from the Alexandria database"}, "ground_state": {"method": "r²SCAN", "program": "dft", "energy_above_hull_meV_per_atom": 57, "magnetic_order": "none"}, "notes_on_the_results": {"notes": ["By Löwdin's projections, Sn1's valence shell holds 1.33 s and 2.70 p electrons, of which the p orbital along the axis of Vzz holds 1.05 electrons, and the two across it 0.82 each on average; Sn2's valence shell holds 1.36 s and 2.81 p electrons, of which the p orbital along the axis of Vzz holds 0.91 electrons, and the two across it 0.95 each on average. These counts move charge from anions to cations, so they compare only between sites with like neighbours, and to about 0.03 electron. In our tests such counts followed large changes of a gradient, but not always those of about 10%. In a few test crystals an s electron was worth about +3.6 mm/s of shift, and a p electron −0.4."]}, "run_times": {"this_property": ["r²SCAN single point with electric field gradients (10 atoms, 1,800 k-points): 31 s on 16 vCPUs (AMD EPYC).", "r²SCAN single point with electric field gradients (10 atoms, 784 k-points): 49 s on 4 vCPUs (AMD EPYC).", "r²SCAN single point (10 atoms, 384 k-points): 38 s on 4 vCPUs (AMD EPYC).", "Together these used 14 vCPU-minutes."]}}